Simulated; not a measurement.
{"formula": "CaPdAs", "space_group": "Pnma", "property": "electric field gradients and quadrupole couplings", "method": {"name": "r²SCAN", "program": "dft", "known_error": "In our tests on 74 crystals, 83 quadrupole couplings of various elements lay typically 10% from the measured ones, and within 25% four times in five, though small ones can be far off."}, "notes": ["The gradients are for atoms at rest. Vzz is the tensor's principal value of largest size. A coupling is the size of eQVzz/h, for the isotope's tabulated quadrupole moment Q (Stone, IAEA, INDC(NDS)-0833, 2021). A site's number counts its element's sites in the structure's order."], "caution": "The crystal's structure or ground state is in some doubt; see the notes after the results.", "values": {"sites": {"Ca1": {"Vzz_1e21_V_per_m2": 1.0, "asymmetry": 0.57, "isotope": "43Ca", "quadrupole_coupling_size_MHz": 0.986, "highest_NQR_line_MHz": 0.204}, "Ca2": {"Vzz_1e21_V_per_m2": -1.57, "asymmetry": 0.54, "isotope": "43Ca", "quadrupole_coupling_size_MHz": 1.55, "highest_NQR_line_MHz": 0.322}, "Pd1": {"Vzz_1e21_V_per_m2": null}, "Pd2": {"Vzz_1e21_V_per_m2": null}, "Pd3": {"Vzz_1e21_V_per_m2": null}, "Pd4": {"Vzz_1e21_V_per_m2": null}, "As1": {"Vzz_1e21_V_per_m2": 14.9, "asymmetry": 0.56, "Vzz_axis": "towards a neighbouring Pd", "isotope": "75As", "quadrupole_coupling_size_MHz": 112, "highest_NQR_line_MHz": 58.9}, "As2": {"Vzz_1e21_V_per_m2": -12.4, "asymmetry": 0.38, "Vzz_axis": "along b", "isotope": "75As", "quadrupole_coupling_size_MHz": 93.3, "highest_NQR_line_MHz": 47.8}, "As3": {"Vzz_1e21_V_per_m2": -8.2, "asymmetry": 0.24, "Vzz_axis": "along b", "isotope": "75As", "quadrupole_coupling_size_MHz": 61.7, "highest_NQR_line_MHz": 31.1}, "As4": {"Vzz_1e21_V_per_m2": -12.4, "asymmetry": 0.66, "Vzz_axis": "along b", "isotope": "75As", "quadrupole_coupling_size_MHz": 92.9, "highest_NQR_line_MHz": 49.7}}}, "structure": {"cell": {"a": 7.166, "b": 8.644, "c": 16.674}, "sites": [["Ca", "8d", 0.234, 0.0082, 0.1882], ["Ca", "8d", 0.2487, 0.0205, 0.4385], ["Pd", "4c", 0.3917, 0.25, 0.3079], ["Pd", "4c", 0.3948, 0.25, 0.8328], ["Pd", "4c", 0.4055, 0.25, 0.039], ["Pd", "4c", 0.4836, 0.25, 0.5704], ["As", "4c", 0.0502, 0.25, 0.3223], ["As", "4c", 0.0714, 0.25, 0.7905], ["As", "4c", 0.0763, 0.25, 0.0706], ["As", "4c", 0.1409, 0.25, 0.5664]], "relaxed_in": "r²SCAN", "starting_structure": "a calculated one from the Materials Project"}, "ground_state": {"method": "r²SCAN", "program": "dft", "energy_above_hull_meV_per_atom": 0, "magnetic_order": "none"}, "notes_on_the_results": {"notes": ["In 10²¹ V/m², Vzz comes out as +11.0 (asymmetry 0.13) at Pd1, +6.9 (asymmetry 0.79) at Pd2, −9.98 (asymmetry 0.31) at Pd3 and −9.1 (asymmetry 0.56) at Pd4. That isn't given as a value, since it's what is left of large parts that cancel, on which our codes have disagreed.", "By Löwdin's projections, As1's p orbital along the axis of Vzz holds 1.17 electrons, and the two across it 1.42 each on average; As2's p orbital along the axis of Vzz holds 1.52 electrons, and the two across it 1.23 each on average; As4's p orbital along the axis of Vzz holds 1.53 electrons, and the two across it 1.24 each on average. These counts move charge from anions to cations, so they compare only between sites with like neighbours, and to about 0.03 electron. In our tests such counts followed large changes of a gradient, but not always those of about 10%.", "The remaining notes are on the crystal's structure and ground state.", "In r²SCAN, a gap as narrow as this crystal's is often half the real one, or less."]}, "run_times": {"this_property": ["r²SCAN single point with electric field gradients (48 atoms, 48 k-points): 66 s on 16 vCPUs (AMD EPYC).", "r²SCAN single point (48 atoms, 48 k-points): 88 s on 16 vCPUs (AMD EPYC).", "Together these used 41 vCPU-minutes."]}}